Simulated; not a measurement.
{"formula": "LaCmV2O8", "space_group": "I-4m2", "property": "band gap", "method": {"name": "HSE06, without phonons or spin–orbit coupling, but for the values that name the coupling", "program": "dft", "known_error": "We have no test on such magnets, and in our tests on four magnetic dioxides of actinides HSE06 missed the measured gap by 0.3 eV on average."}, "notes": ["That is with the moments along c, and is only an estimate, since a magnet's band edges may be other states in the two methods.", "The remaining notes are on the crystal's structure and ground state.", "Nearly all the compounds of Cm from which the hull is built are copies of like elements' compounds, so a missing competing phase is likelier than usual.", "r²SCAN can choose the wrong magnetic order, or give one to a crystal that really has none."], "caution": "The crystal's structure or ground state is in some doubt; see the notes after the results.", "values": {"band_gap_eV": 4.23, "gap_type": "direct", "valence_top_at": "Γ", "conduction_bottom_at": "Γ", "least_direct_gap_eV": 4.23, "band_gap_with_spin_orbit_eV": 3.58}, "structure": {"cell": {"a": 7.382, "c": 6.481}, "sites": [["La", "2a", 0, 0, 0], ["Cm", "2c", 0, 0.5, 0.25], ["V", "2b", 0, 0, 0.5], ["V", "2d", 0, 0.5, 0.75], ["O", "8i", 0.1811, 0, 0.6652], ["O", "8i", 0.323, 0, 0.08]], "relaxed_in": "r²SCAN", "starting_structure": "a guess, made by putting other elements into another crystal's structure, with its cell estimated from like compounds, by learned potentials and a fit to DFT's volumes"}, "ground_state": {"method": "r²SCAN", "program": "dft", "energy_above_hull_meV_per_atom": 5, "band_gap_eV": 2.75, "band_gap_with_spin_orbit_eV": 2.1, "magnetic_order": "ferromagnetic", "kind_of_order_is_decided_in_this_method": false}, "notes_on_the_results": {"notes": ["Both edges belong to the majority spin.", "The gap with spin–orbit coupling is HSE06's, less the 0.65 eV that the coupling takes from the gap in r²SCAN on this structure.", "The remaining notes are on the crystal's structure and ground state.", "The magnetic order is undecided, since the lowest states are too close to rank with confidence.", "The gap depends on the order: in r²SCAN and on the same k-points, another state, with opposed spins and no net moment, has a gap that is 0.15 eV wider."]}, "run_times": {"this_property": ["HSE06 single point with band energies (12 atoms, 45 k-points, bands at 4 k-points, spin-polarised): 2.2 min on 16 vCPUs (Intel Xeon)."]}}